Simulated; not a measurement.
{"formula": "Ba7Bi2AsO2", "space_group": "I4/mmm", "property": "relaxed structure and formation energy", "method": {"name": "r²SCAN+rVV10", "program": "dft"}, "notes": ["A learned potential took the relaxation's first steps, and DFT finished it. No distortion of lower symmetry was looked for, except any that an order of spins or orbitals brings, so the crystal may be unstable against one.", "The values with spin–orbit coupling rest on a further run, with no atom moved. All the others leave it out.", "The hull is built from a list of measured and predicted phases of these elements, in the same method. Most of those were relaxed by a learned potential and then loosely by DFT, which in a few left the potential's cell as it was.", "Without spin–orbit coupling, which lowers free atoms of Tl, Pb, Bi and Po, the cohesive energy is too high.", "The states at the Fermi level are averaged over about 0.1 eV.", "A label such as Ba1 counts that element's sites, in the structure's order.", "The formation energy is relative to bcc Ba, rhombohedral Bi, grey As and O₂ molecules.", "Our list of phases has no other structure of this formula, so none was compared."], "values": {"formation_energy_eV_per_atom": -1.724, "energy_above_hull_meV_per_atom": 51, "cohesive_energy_eV_per_atom": 4.18, "band_gap_eV": 0.0, "states_at_fermi_level_per_eV_per_atom": 0.38, "unenhanced_sommerfeld_coefficient_mJ_per_K2_per_mol_of_atoms": 0.9, "density_g_per_cm3": 6.12, "volume_Å3_per_atom": 33.61, "magnetic_order": "none", "formation_energy_with_spin_orbit_eV_per_atom": -1.716, "band_gap_with_spin_orbit_eV": 0.0, "states_at_fermi_level_with_spin_orbit_per_eV_per_atom": 0.38, "dimensions_of_bonding": 3, "is_polar": false, "nearest_neighbours_Å": {"Ba–O": 2.65, "Ba–Bi": 3.55, "Ba–As": 3.73}, "neighbours": {"Ba1": "2 O at 2.66 Å (180° apart), 8 Ba at 3.73 Å and 4 As at 3.75 Å [BaO₂As₄ octahedron, uneven bonds]", "Ba2": "1 O at 3.04 Å and 5 Bi (1 at 3.55 and 4 at 3.80 Å)", "Ba3": "2 O at 2.65 Å (178° apart), 2 Bi at 3.63 Å, 6 Ba (2 at 3.73 and 4 at 3.75 Å) and 2 As at 3.73 Å", "Bi": "9 Ba (1 at 3.55, 4 at 3.63 and 4 at 3.80 Å)", "As": "12 Ba (8 at 3.73 and 4 at 3.75 Å) [AsBa₁₂ cuboctahedron]", "O": "6 Ba (4 at 2.65, 1 at 2.66 and 1 at 3.04 Å) [OBa₆ octahedron, uneven bonds]"}, "lowest_mixture_of_other_formulas": [{"formula": "Ba4BiAsO", "space_group": "I4mm", "share_of_atoms": 0.583, "formation_energy_eV_per_atom": -1.773, "structure_is_from": "OQMD"}, {"formula": "Ba4Bi2O", "space_group": "I4mm", "share_of_atoms": 0.292, "formation_energy_eV_per_atom": -1.729, "structure_is_from": "the Materials Project"}, {"formula": "BaO", "space_group": "Fm-3m", "share_of_atoms": 0.083, "formation_energy_eV_per_atom": -2.831, "structure_is_from": "the Materials Project"}, {"formula": "Ba", "share_of_atoms": 0.042}], "energy_above_that_mixture_meV_per_atom": 51}, "structure": {"cell": {"a": 5.301, "c": 28.713}, "sites": [["Ba", "2a", 0, 0, 0], ["Ba", "4e", 0, 0, 0.1986], ["Ba", "8g", 0, 0.5, 0.0915], ["Bi", "4e", 0, 0, 0.3222], ["As", "2b", 0, 0, 0.5], ["O", "4e", 0, 0, 0.0928]], "relaxed_in": "r²SCAN+rVV10", "before_relaxation": {"source": "a calculated one from the Alexandria database", "space_group": "I4/mmm", "cell": {"a": 5.387, "c": 29.377}, "sites": [["Ba", "2a", 0, 0, 0], ["Ba", "4e", 0, 0, 0.1999], ["Ba", "8g", 0, 0.5, 0.0926], ["Bi", "4e", 0, 0, 0.3219], ["As", "2b", 0, 0, 0.5], ["O", "4e", 0, 0, 0.0916]]}}, "notes_on_the_results": {"notes": ["Through its 4 As and 2 O, Ba1 shares faces with 8 Ba, edges with 4 Ba, and corners with 22 Ba (Ba–O/As–Ba 120 to 180°). Through its 1 O, Ba2 shares corners with 5 Ba (Ba–O–Ba 91 to 180°). Through its 2 As and 2 O, Ba3 shares faces with 2 Ba, edges with 5 Ba, and corners with 16 Ba (Ba–O/As–Ba 90 to 180°). That count leaves out Bi.", "No moments survive from a start with parallel spins.", "Its Fermi level lies about 0.7 eV above a gap of about 0.8 eV, with 1 electron between them for every 12 atoms."], "on_the_method": {"known_error": "On compounds with a large volume per atom in our tests, it missed measured formation enthalpies by 0.06 eV per atom and volumes by 1.7% on average. Its competing phases and elements may have used any of our builds. Put on one zero, their energies agreed within 0.13 meV per atom in nine of ten, but about one magnetic run in fifty ended in another state."}}, "run_times": {"relaxation_and_ground_state": ["The learned potential PET-MAD, first guess at the structure, which DFT may not use (12 atoms): 13 s on 4 vCPUs (AMD EPYC).", "r²SCAN+rVV10 single point, 2 runs (12 atoms): 19 s (100 k-points, light settings) and 25 s (25 k-points, spin-polarised) on 4 vCPUs (Intel Xeon).", "r²SCAN+rVV10 single point, 2 runs (12 atoms): 12 s (256 k-points) and 12 s (100 k-points, spin-polarised, light settings) on 16 vCPUs (Intel Xeon).", "r²SCAN+rVV10 relaxation (12 atoms, 100 k-points, 6 steps): 16 s on 16 vCPUs (Intel Xeon).", "r²SCAN+rVV10 single point with band energies (12 atoms, 128 k-points, bands at 91 k-points): 12 s on 16 vCPUs (AMD EPYC).", "r²SCAN+rVV10 single point with density of states (12 atoms, 49 k-points, 392-point k-mesh for the density of states): 15 s on 16 vCPUs (Intel Xeon).", "r²SCAN+rVV10+SOC single point with density of states (12 atoms, 49 k-points, 392-point k-mesh for the density of states): 22 s on 16 vCPUs (AMD EPYC).", "Together these used 28 vCPU-minutes."]}}